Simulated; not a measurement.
{"formula": "Mg2GeO4", "space_group": "Fddd", "property": "elastic stiffness", "method": {"name": "r²SCAN, from the stresses under strains of about 1% with the atoms relaxed, at 0 K", "program": "dft", "known_error": "In our tests of r²SCAN on semiconductors and insulators without moments, the bulk modulus was typically 6% from the measured one (167 crystals), and the shear modulus 4%, mostly too high (57)."}, "notes": ["The constants are the independent ones, in Voigt's notation, with x along a and y in the plane of a and b.", "The first three moduli are a polycrystal's, as Hill's means of Reuss's and Voigt's bounds, and they give the sound speeds and the Debye temperature. The hydrostatic bulk modulus is a single crystal's, in the limit of zero pressure. The minimum conductivity is Cahill's estimate of what vibrations alone would carry in the same solid fully disordered, at high temperature, and isn't the crystal's.", "An elastically stable crystal can still have unstable vibrations.", "The remaining notes are on the crystal's structure and ground state.", "The gap in r²SCAN is typically 20 to 30% too narrow, by our tests."], "values": {"bulk_modulus_GPa": 121, "shear_modulus_GPa": 56.0, "young_modulus_GPa": 146, "poisson_ratio": 0.3, "elastically_stable": true, "elastic_constants_GPa": {"C11": 167, "C12": 53.4, "C13": 97.9, "C22": 278, "C23": 40.6, "C33": 286, "C44": 24.1, "C55": 67.8, "C66": 47.6}, "density_g_per_cm3": 3.96, "hydrostatic_bulk_modulus_GPa": 119, "bulk_modulus_bounds_GPa": [119, 124], "shear_modulus_bounds_GPa": [48.2, 63.8], "universal_anisotropy_index": 1.7, "bulk_over_shear_modulus": 2.16, "young_moduli_along_x_y_z_GPa": [128, 261, 228], "linear_compressibilities_along_x_y_z_per_TPa": [4.17, 2.54, 1.71], "longitudinal_sound_speed_km_per_s": 7.04, "transverse_sound_speed_km_per_s": 3.76, "mean_sound_speed_km_per_s": 4.2, "debye_temperature_K": 561, "minimum_lattice_thermal_conductivity_W_per_m_K": 1.6}, "measured": ["Measured on Mg2GeO4 (Pnma): bulk modulus 124.6 GPa (powder, synchrotron XRD in a diamond-anvil cell).", "Measured on Mg2GeO4 (olivine, Pnma): bulk modulus 120 GPa (single crystal, 298 K, adiabatic).", "Measured on Mg2GeO4 (phase not stated): bulk modulus 179 GPa.", "Measured on Mg2GeO4 (olivine, Pnma): density 4.04 g/cm³.", "Measured on Mg2GeO4 (olivine, Pnma): density 4.029 g/cm³ (single crystal, 298 K).", "Measured on Mg2GeO4 (Pnma): longitudinal speed of sound 7.4 km/s (polycrystal, 98.3% dense, 293 K, ultrasonic).", "Measured on Mg2GeO4 (olivine structure, Pnma): longitudinal speed of sound 7.4 km/s (polycrystal, bulk density 4.028 g/cm3).", "Measured on Mg2GeO4 (spinel, Fd-3m): shear modulus 110 GPa (single crystal, 298 K).", "Measured on Mg2GeO4 (olivine structure, Pnma): transverse speed of sound 4.22 km/s (polycrystal, bulk density 3.97 g/cm3).", "Measured on Mg2GeO4 (Pnma): transverse speed of sound 4.22 km/s (polycrystal, 98.3% dense, 293 K, ultrasonic)."], "structure": {"origin_choice": 2, "cell": {"a": 5.995, "b": 9.602, "c": 10.804}, "sites": [["Mg", "16f", 0.125, 0.4314, 0.125], ["Ge", "8a", 0.125, 0.125, 0.125], ["O", "32h", 0.0343, 0.2529, 0.4572]], "relaxed_in": "r²SCAN", "starting_structure": "a calculated one from the Alexandria database"}, "ground_state": {"method": "r²SCAN", "program": "dft", "energy_above_hull_meV_per_atom": 127, "magnetic_order": "none"}, "notes_on_the_results": {"notes": ["The remaining notes are on the crystal's structure and ground state.", "The crystal lies 127 meV per atom above another structure of this formula, a measured one (COD 9010486) in space group Fd-3m."]}, "run_times": {"this_property": ["r²SCAN relaxation in a fixed cell for the elastic constants, 7 runs (14 atoms, 5×5×5 k-mesh): from 4 s (1 step) to 13 s (6 steps) on 16 vCPUs, summing to 59 s."]}}